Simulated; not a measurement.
{"formula": "Tl3AgMn2Se6", "space_group": "C2/m", "property": "electric field gradients and quadrupole couplings", "method": {"name": "r²SCAN", "program": "dft", "known_error": "In our tests on 74 crystals, none a known magnet or with a U, 83 quadrupole couplings lay typically 10% from the measured ones, but small ones can be far off, and in four salts with nearly degenerate d orbitals Fe's Mössbauer splittings were mostly 1.6 to 3 times too large."}, "notes": ["The gradients are for atoms at rest. Vzz is the tensor's principal value of largest size. A coupling is the size of eQVzz/h, for the isotope's tabulated quadrupole moment Q (Stone, IAEA, INDC(NDS)-0833, 2021). A site's number counts its element's sites in the structure's order.", "Spin–orbit coupling is left out, which can move the gradients at and beside Tl. In our tests it moved some heavy elements' by next to nothing, and Bi's in Bi₂Se₃ by over half.", "We haven't compared a gradient at Tl1 and Tl2 with measurement, so the known error doesn't cover it.", "The gradients are those of the magnetic state, whose order, uneven filling of the orbitals or slight distortion can give a site a gradient or an asymmetry that the structure's symmetry forbids. Where it makes a site's atoms differ, the largest is given. An NQR line leaves out the hyperfine field of that order, which would split it.", "The remaining notes are on the crystal's structure and ground state.", "Without a U, r²SCAN can turn an insulating sulfide or selenide with moments into a metal, as r²SCAN did GaV₄S₈ in our tests, though most such metals had no gap in HSE06 either.", "r²SCAN can give a metal moments that are too large, or that the real one lacks, and can choose the wrong order."], "caution": "Some of these results are doubtful; see the notes after them.", "structure": {"cell": {"a": 6.786, "b": 11.792, "c": 7.531, "beta": 107.3}, "sites": [["Tl", "2a", 0, 0, 0], ["Tl", "4g", 0, 0.3415, 0], ["Ag", "2d", 0, 0.5, 0.5], ["Mn", "4h", 0, 0.1685, 0.5], ["Se", "4i", 0.2064, 0, 0.6813], ["Se", "8j", 0.2443, 0.3204, 0.6964]], "relaxed_in": "r²SCAN", "starting_structure": "a calculated one from the Alexandria database"}, "values": {"sites": {"Tl1": {"Vzz_1e21_V_per_m2": -14.3, "asymmetry": 0.04}, "Tl2": {"Vzz_1e21_V_per_m2": -9.76, "asymmetry": 0.83}, "Ag": {"Vzz_1e21_V_per_m2": 2.09, "asymmetry": 0.24}, "Mn": {"Vzz_1e21_V_per_m2": 0.72, "asymmetry": 0.15, "Vzz_axis": "at 58° to its shortest bond (to Se)", "isotope": "55Mn", "quadrupole_coupling_size_MHz": 5.75, "highest_NQR_line_MHz": 1.72}, "Se1": {"Vzz_1e21_V_per_m2": 5.53, "asymmetry": 0.77}, "Se2": {"Vzz_1e21_V_per_m2": -4.47, "asymmetry": 0.36}}}, "ground_state": {"method": "r²SCAN", "program": "dft", "energy_above_hull_meV_per_atom": 40, "magnetic_order": "ferromagnetic"}, "notes_on_the_results": {"notes": ["At Mn, a coarser mesh of k-points changes the gradient by 16%.", "By Löwdin's projections, Mn's d orbitals hold 5.37 electrons, and dxy + dx²−y² − (dxz + dyz)/2 − dz² is 0.00, with z along the axis of Vzz. These counts move charge from anions to cations, so they compare only between sites with like neighbours, and to about 0.03 electron. A positive imbalance makes Vzz more positive, but uneven p orbitals, which aren't counted, often outweigh it.", "At Tl1, Tl2, Ag, Se1 and Se2, a coarser mesh of k-points may change the gradient by up to a quarter, or by 0.04 × 10²¹ V/m² where it is small.", "Where the asymmetry is near 1, Vzz's sign and axis say little."]}, "run_times": {"this_property": ["r²SCAN single point with electric field gradients, 2 runs (12 atoms, spin-polarised): 85 s (360 k-points) and 4.1 min (720 k-points) on 16 vCPUs (Intel Xeon).", "r²SCAN single point (12 atoms, 360 k-points, spin-polarised): 2.8 min on 16 vCPUs (Intel Xeon).", "Together these used 2.2 vCPU-hours."]}}